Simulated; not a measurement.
{"material": "amorphous SiO₂/largely crystalline HfO₂ with an oxide layer of 50% Dy and 50% Sm", "family": "dipole layers between amorphous silica and largely crystalline hafnia", "design": {"dopant": "Dy", "codopant": "Sm", "share": 50}, "added_cations_1e14_per_cm2": {"Dy": 3.63, "Sm": 3.63}, "method": "Learned potentials made this structure. NEP89 quenched the two films, and PET-MAD relaxed them, and then, with every mass set to 25 u, melted the middle of the stack at 5000 K, held it at 3200 K for 4.5 ps, cooled it to 1400 K in 9 ps and then to 100 K, and relaxed it. r²SCAN in our DFT code at 500 eV (PAW, Γ point, dipole correction) then relaxed it for up to 12 steps, towards 0.12 eV/Å. Atoms tagged 0 stayed where the potentials put them, and those tagged 2 moved as one body. The undoped stacks' and crystalline oxides' values were calculated beforehand in our DFT code, with the same PAW files. A threshold shift is the vacuum step of a blank, which is the same stack with a layer of HfO₂, less this stack's. The learned potential is poor for open 4f shells, so it melted Y in place of Dy, and only the DFT relaxation tells the two apart. There Dy is trivalent, with its 4f electrons held in the core, so their levels are left out of the gap. The learned potential is poor for open 4f shells, so it melted Y in place of Sm, and only the DFT relaxation tells the two apart. There Sm is trivalent, with its 4f electrons held in the core, so their levels are left out of the gap.", "check_against_measurements": "This method missed its check: for six elements, differences between mean shifts were 0.32 V off, where 0.25 was allowed and predicting no change gives 0.44. That supports a large change's direction, and not its size. The other quantities are unchecked. Measured with Dy alone, in other stacks: about −0.25 V from a 1 nm cap, of which an unknown share reached the interface (Van Elshocht et al., Journal of Vacuum Science and Technology B 27, 209, 2009). No measured shift was compared for Sm.", "limits": "There is no silicon channel, gate metal or fixed charge, and the layer was put at the interface by hand. The potentials have no explicit long-range electrostatics. PET-MAD's energies favour large dipoles more than r²SCAN's do, so it probably exaggerates differences between layers. The slab's free faces can set its gap. The melt's height is fixed by an assumed volume for each oxide, which the added thickness mostly repeats.", "note": "This is one small glass. Its step scatters from glass to glass by 0.6 to 1.2 V, depending on the layer, so only the mean of many is a prediction. A state's shares are as our DFT code divides it among the atoms, and another division would give other shares.", "caution": "Some of these results are doubtful; see the notes after them.", "zero_of_the_shifts": "The blank only adds HfO₂ to HfO₂, which should shift nothing, yet its vacuum step lies 0.26 ± 0.05 V from that of the stack with no layer, for an unknown cause. So the zero of these shifts is unsure by about that much, and those from the blank were mostly more negative than the measured ones.", "threshold_shift_of_all_cells_V": {"mean": -0.524, "standard_error": 0.077, "cells": 128, "mean_from_the_stack_with_no_layer": -0.259}, "r2SCAN": {"vacuum_step_hafnia_less_silica_eV": -0.613, "slab_gap_eV": 3.927, "highest_filled_state_shares": {"Si": 0.04, "O": 0.95, "Hf": 0.0, "Dy": 0.01, "Sm": 0.0}, "lowest_empty_state_shares": {"Si": 0.01, "O": 0.48, "Hf": 0.46, "Dy": 0.03, "Sm": 0.02}, "threshold_shift_V": -0.628, "largest_force_left_eV_per_angstrom": 0.06, "dopants": {"Dy": {"effective_coordination_number": 5.57, "oxygen_bond_angstrom": 2.253, "share_of_its_oxygens_on_Si": 0.57, "share_of_its_oxygens_on_Hf": 0.43}, "Sm": {"effective_coordination_number": 5.36, "oxygen_bond_angstrom": 2.31, "share_of_its_oxygens_on_Si": 0.3, "share_of_its_oxygens_on_Hf": 0.65}}, "Si_O_Si_bridges": 42, "oxygens_on_one_Si": 12, "O_O_bonds": 0}, "structure_from_the_learned_potentials": {"cell_angstrom": [10.5, 10.5, 29.0], "elements": "Si Si O O O O Si Si O Si Si Si O O Si O O O O O Si Si Si O Si Si O O Si Si O Si O O O O O Si Si O O O O O O O O O O O Si O Si O O O Si O O O Si O O O O O O O O Si Si O O O O O Hf Hf Hf O O O Hf O O O O O Hf O Hf O Hf O O O O Hf O O Hf O Hf Hf Hf O O Hf Hf O Hf O O O O O Hf O O O O O Hf Hf Hf O Hf O Hf O O O O O O Hf O O O O O Hf O Hf Dy O O O O O Dy O Sm Dy Sm O O O Sm O Dy O Sm O", "tags": "11101110100010000010101010011111000100001110011001001010010111100110010111211111121212222121212112221222111211222212111221212112221111222222112111111111111111111111", "positions_angstrom": [[1.445, 3.574, 12.339], [8.237, 0.98, 9.074], [1.898, 5.697, 9.406], [2.651, 1.291, 7.082], [3.307, 8.655, 13.275], [5.765, 7.758, 12.778], [4.19, 7.729, 12.246], [8.625, 1.405, 5.973], [8.865, 0.441, 14.109], [2.862, 2.906, 7.013], [1.826, 6.92, 8.366], [10.411, 3.842, 5.923], [0.014, 7.545, 13.987], [6.499, 3.457, 7.246], [7.624, 4.631, 7.29], [4.256, 3.054, 6.092], [7.015, 5.874, 6.467], [8.949, 10.359, 5.55], [3.55, 6.291, 12.412], [7.37, 8.236, 5.425], [8.198, 9.468, 11.098], [3.783, 0.12, 7.12], [1.748, 4.101, 9.416], [3.461, 9.398, 6.089], [6.83, 6.957, 13.717], [7.291, 8.768, 8.631], [8.755, 1.414, 7.616], [9.058, 6.142, 19.913], [7.463, 0.82, 13.372], [8.918, 3.943, 9.744], [3.163, 4.785, 15.136], [9.108, 7.71, 13.286], [2.096, 7.242, 5.22], [6.136, 8.044, 7.741], [7.091, 1.838, 5.487], [2.562, 2.785, 13.256], [9.135, 4.276, 6.836], [0.604, 6.722, 5.707], [6.324, 7.329, 6.277], [3.176, 3.6, 8.472], [1.297, 0.381, 13.798], [7.234, 10.341, 12.017], [8.188, 2.446, 9.749], [7.843, 4.937, 8.854], [9.776, 2.42, 5.341], [9.122, 0.069, 10.196], [1.764, 8.299, 9.242], [1.421, 3.504, 6.506], [3.222, 7.095, 7.543], [8.891, 4.308, 11.329], [3.409, 7.758, 6.064], [8.639, 8.682, 7.672], [2.678, 3.262, 14.848], [4.869, 7.239, 5.556], [4.069, 8.45, 10.748], [10.0, 7.893, 5.442], [8.78, 8.806, 6.023], [2.191, 10.333, 10.866], [7.026, 10.352, 8.879], [6.221, 5.878, 14.704], [9.042, 3.377, 12.677], [7.953, 8.062, 14.475], [0.041, 3.853, 9.244], [5.224, 0.85, 6.896], [3.758, 9.966, 8.581], [9.222, 4.043, 14.131], [1.114, 4.964, 12.968], [0.204, 5.249, 5.086], [0.657, 6.54, 7.324], [2.956, 9.289, 9.871], [5.748, 2.313, 6.374], [2.047, 3.424, 10.839], [1.012, 7.688, 18.143], [6.258, 5.92, 20.273], [7.926, 2.488, 23.908], [1.217, 0.817, 18.165], [4.872, 4.348, 19.62], [10.262, 4.41, 19.817], [10.338, 7.765, 19.769], [3.97, 2.401, 15.297], [2.952, 7.496, 16.386], [2.676, 5.993, 23.902], [7.686, 2.372, 18.013], [10.367, 2.491, 23.851], [6.495, 2.636, 16.459], [7.928, 5.987, 23.903], [2.669, 9.492, 23.906], [10.321, 7.744, 21.894], [9.072, 7.74, 23.481], [3.614, 4.022, 17.899], [6.485, 9.488, 22.381], [6.386, 7.764, 18.397], [9.073, 0.737, 23.483], [6.214, 2.455, 19.903], [7.598, 4.235, 22.091], [3.451, 10.157, 15.77], [6.379, 0.458, 18.106], [3.819, 0.739, 23.481], [5.072, 0.738, 21.896], [7.601, 0.736, 22.095], [9.998, 4.232, 15.96], [5.072, 7.737, 21.894], [3.82, 7.741, 23.478], [3.822, 4.24, 23.483], [4.895, 7.745, 19.758], [8.497, 3.887, 19.024], [1.03, 5.984, 20.247], [1.236, 5.993, 22.375], [4.921, 0.872, 19.656], [0.597, 9.463, 16.278], [6.486, 5.987, 22.38], [7.6, 7.739, 22.093], [5.072, 4.238, 21.898], [10.323, 0.739, 21.895], [6.14, 9.573, 20.29], [10.368, 5.992, 23.848], [7.626, 6.04, 18.506], [1.088, 9.452, 20.272], [0.776, 2.476, 20.198], [2.35, 7.743, 22.087], [2.351, 0.742, 22.089], [0.77, 5.813, 15.945], [6.485, 2.485, 22.381], [2.327, 2.512, 18.557], [1.233, 9.493, 22.376], [9.066, 9.407, 20.234], [10.47, 0.534, 19.76], [10.364, 9.493, 23.85], [1.236, 2.491, 22.378], [2.674, 2.492, 23.907], [3.613, 2.577, 20.111], [3.772, 9.174, 18.931], [0.848, 4.086, 18.129], [8.816, 0.742, 18.588], [5.11, 9.488, 23.848], [9.073, 4.236, 23.478], [5.116, 2.488, 23.855], [5.118, 5.992, 23.854], [7.921, 9.488, 23.914], [2.35, 4.241, 22.091], [8.726, 5.586, 16.818], [7.634, 9.473, 18.874], [10.322, 4.237, 21.893], [2.43, 9.197, 17.22], [2.171, 6.577, 14.094], [7.81, 2.312, 12.721], [6.043, 0.669, 14.138], [6.11, 4.754, 18.015], [9.241, 2.494, 16.668], [9.376, 8.846, 12.067], [0.387, 0.254, 11.964], [1.254, 2.894, 15.573], [9.998, 7.576, 16.263], [5.236, 0.864, 16.24], [3.414, 0.228, 13.695], [0.032, 2.584, 12.327], [3.788, 6.117, 19.452], [8.843, 7.998, 18.116], [2.256, 5.869, 17.7], [8.109, 6.558, 12.694], [0.008, 0.878, 15.555], [3.858, 1.24, 18.006], [5.271, 4.374, 15.981], [7.606, 8.289, 10.15]]}, "structure_after_r2SCAN": {"cell_angstrom": [10.5, 10.5, 29.0], "elements": "Si Si O O O O Si Si O Si Si Si O O Si O O O O O Si Si Si O Si Si O O Si Si O Si O O O O O Si Si O O O O O O O O O O O Si O Si O O O Si O O O Si O O O O O O O O Si Si O O O O O Hf Hf Hf O O O Hf O O O O O Hf O Hf O Hf O O O O Hf O O Hf O Hf Hf Hf O O Hf Hf O Hf O O O O O Hf O O O O O Hf Hf Hf O Hf O Hf O O O O O O Hf O O O O O Hf O Hf Dy O O O O O Dy O Sm Dy Sm O O O Sm O Dy O Sm O", "tags": "11101110100010000010101010011111000100001110011001001010010111100110010111211111121212222121212112221222111211222212111221212112221111222222112111111111111111111111", "positions_angstrom": [[1.577, 3.513, 12.246], [8.25, 0.97, 9.064], [1.882, 5.687, 9.396], [2.651, 1.291, 7.082], [3.537, 8.457, 13.124], [6.012, 7.706, 12.525], [4.422, 7.576, 12.062], [8.625, 1.405, 5.973], [9.225, 0.353, 13.868], [2.862, 2.906, 7.013], [1.826, 6.92, 8.366], [10.411, 3.842, 5.923], [0.314, 7.469, 13.673], [6.499, 3.457, 7.246], [7.624, 4.631, 7.29], [4.256, 3.054, 6.092], [7.015, 5.874, 6.467], [8.949, 10.359, 5.55], [3.849, 6.115, 12.226], [7.37, 8.236, 5.425], [8.393, 9.428, 10.966], [3.783, 0.12, 7.12], [1.742, 4.088, 9.367], [3.461, 9.398, 6.089], [7.113, 6.914, 13.424], [7.291, 8.768, 8.631], [8.755, 1.414, 7.616], [9.364, 6.018, 19.708], [7.749, 0.73, 13.275], [8.935, 3.919, 9.708], [3.406, 4.69, 14.978], [9.397, 7.622, 13.007], [2.096, 7.242, 5.22], [6.136, 8.044, 7.741], [7.091, 1.838, 5.487], [2.75, 2.748, 13.093], [9.135, 4.276, 6.836], [0.604, 6.722, 5.707], [6.324, 7.329, 6.277], [3.176, 3.6, 8.472], [1.555, 0.371, 13.704], [7.466, 10.301, 11.911], [8.178, 2.434, 9.736], [7.843, 4.937, 8.854], [9.776, 2.42, 5.341], [9.245, 0.047, 10.044], [1.783, 8.292, 9.255], [1.421, 3.504, 6.506], [3.222, 7.095, 7.543], [8.996, 4.254, 11.287], [3.409, 7.758, 6.064], [8.639, 8.682, 7.672], [2.942, 3.165, 14.684], [4.869, 7.239, 5.556], [4.203, 8.34, 10.593], [10.0, 7.893, 5.442], [8.78, 8.806, 6.023], [2.373, 10.252, 10.951], [7.026, 10.352, 8.879], [6.547, 5.831, 14.416], [9.195, 3.338, 12.628], [8.252, 7.985, 14.202], [0.048, 3.825, 9.168], [5.224, 0.85, 6.896], [3.758, 9.966, 8.581], [9.4, 4.039, 14.048], [1.274, 4.928, 12.814], [0.204, 5.249, 5.086], [0.657, 6.54, 7.324], [3.029, 9.227, 9.865], [5.748, 2.313, 6.374], [2.074, 3.322, 10.724], [1.276, 7.631, 17.906], [6.568, 5.808, 20.058], [8.228, 2.385, 23.679], [1.405, 0.763, 17.871], [5.172, 4.212, 19.417], [10.55, 4.294, 19.601], [10.623, 7.661, 19.538], [4.244, 2.289, 15.059], [3.202, 7.403, 16.071], [2.978, 5.89, 23.672], [7.948, 2.251, 17.811], [10.67, 2.388, 23.622], [6.774, 2.479, 16.247], [8.23, 5.884, 23.674], [2.971, 9.389, 23.676], [10.624, 7.641, 21.665], [9.374, 7.637, 23.251], [3.921, 3.852, 17.709], [6.788, 9.385, 22.151], [6.65, 7.639, 18.168], [9.375, 0.634, 23.254], [6.502, 2.344, 19.703], [7.901, 4.132, 21.862], [3.702, 10.062, 15.521], [6.638, 0.362, 17.922], [4.122, 0.636, 23.252], [5.374, 0.635, 21.667], [7.903, 0.633, 21.866], [10.274, 4.139, 15.85], [5.374, 7.634, 21.665], [4.122, 7.638, 23.249], [4.124, 4.137, 23.253], [5.177, 7.625, 19.537], [8.802, 3.707, 18.88], [1.332, 5.885, 19.99], [1.538, 5.89, 22.146], [5.208, 0.774, 19.469], [0.887, 9.364, 16.032], [6.788, 5.884, 22.15], [7.902, 7.636, 21.864], [5.374, 4.136, 21.668], [10.625, 0.636, 21.666], [6.405, 9.457, 20.067], [10.671, 5.889, 23.619], [7.898, 5.938, 18.35], [1.369, 9.373, 20.029], [1.098, 2.362, 19.972], [2.652, 7.641, 21.857], [2.653, 0.64, 21.86], [1.002, 5.726, 15.694], [6.787, 2.382, 22.152], [2.606, 2.386, 18.347], [1.535, 9.39, 22.146], [9.34, 9.312, 20.029], [10.737, 0.434, 19.529], [10.666, 9.39, 23.621], [1.539, 2.389, 22.148], [2.977, 2.389, 23.677], [3.904, 2.447, 19.911], [4.023, 8.958, 18.66], [1.086, 3.962, 17.88], [9.085, 0.602, 18.345], [5.413, 9.385, 23.619], [9.375, 4.134, 23.249], [5.419, 2.385, 23.625], [5.42, 5.889, 23.625], [8.223, 9.386, 23.684], [2.653, 4.138, 21.862], [8.979, 5.445, 16.677], [7.907, 9.368, 18.676], [10.625, 4.135, 21.663], [2.706, 9.078, 16.952], [2.433, 6.485, 13.912], [7.978, 2.261, 12.696], [6.373, 0.504, 14.069], [6.433, 4.589, 17.832], [9.487, 2.382, 16.476], [9.624, 8.799, 11.838], [0.486, 0.24, 11.993], [1.544, 2.796, 15.445], [10.19, 7.5, 15.99], [5.462, 0.736, 16.071], [3.695, 0.131, 13.365], [0.166, 2.535, 12.287], [4.113, 5.97, 19.264], [9.098, 7.877, 17.952], [2.556, 5.761, 17.49], [8.372, 6.523, 12.382], [0.331, 0.823, 15.489], [4.07, 1.043, 17.838], [5.61, 4.286, 15.721], [7.693, 8.254, 10.101]]}, "notes_on_the_results": {"known_limit": "Where our DFT code holds a lanthanide's 4f shell in the core, it uses pslibrary's PAW files with an added f projector. That projector was set by agreement with VASP, so a repeat in VASP isn't wholly independent. "}, "run_times": ["melt and quench of 2 cells with the learned potential PET-MAD, 64 runs (164 atoms): 3,714 to 6,602 s each on 4 vCPUs (AMD EPYC).", "r²SCAN relaxation in our DFT code, 128 runs (164 atoms): 125 to 1,239 s each on 16 vCPUs (AMD EPYC, Intel Xeon).", "HSE06 single point in our DFT code, 4 runs (164 atoms): 522 to 854 s each on 16 vCPUs (AMD EPYC, Intel Xeon)."]}